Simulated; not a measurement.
{"formula": "BaAs2", "space_group": "P2_1/c", "property": "electric field gradients and quadrupole couplings", "method": {"name": "r²SCAN+rVV10", "program": "dft", "known_error": "In our tests on 74 crystals, 83 quadrupole couplings of various elements lay typically 10% from the measured ones, and within 25% four times in five, though small ones can be far off."}, "notes": ["The gradients are for atoms at rest. Vzz is the tensor's principal value of largest size. A coupling is the size of eQVzz/h, for the isotope's tabulated quadrupole moment Q (Stone, IAEA, INDC(NDS)-0833, 2021). A site's number counts its element's sites in the structure's order."], "caution": "The crystal's structure or ground state is in some doubt; see the notes after the results.", "structure": {"cell": {"a": 6.603, "b": 12.655, "c": 8.099, "beta": 127.42}, "sites": [["Ba", "2a", 0, 0, 0], ["Ba", "4e", 0.2779, 0.1679, 0.6729], ["As", "4e", 0.1598, 0.7011, 0.3409], ["As", "4e", 0.3217, 0.6195, 0.9584], ["As", "4e", 0.4427, 0.5959, 0.3134]], "relaxed_in": "r²SCAN+rVV10", "starting_structure": "a guess, made by putting other elements into another crystal's structure, and relaxing or resizing it with learned potentials"}, "values": {"sites": {"Ba1": {"Vzz_1e21_V_per_m2": 2.91, "asymmetry": 0.77, "isotope": "137Ba", "quadrupole_coupling_size_MHz": 16.6, "highest_NQR_line_MHz": 9.08}, "Ba2": {"Vzz_1e21_V_per_m2": 4.29, "asymmetry": 0.55, "isotope": "137Ba", "quadrupole_coupling_size_MHz": 24.5, "highest_NQR_line_MHz": 12.9}, "As1": {"Vzz_1e21_V_per_m2": -26.0, "asymmetry": 0.59, "Vzz_axis": "at 88° to its shortest bond (to As)", "isotope": "75As", "quadrupole_coupling_size_MHz": 196, "highest_NQR_line_MHz": 103}, "As2": {"Vzz_1e21_V_per_m2": -26.8, "asymmetry": 0.65, "Vzz_axis": "at 86° to its shortest bond (to As)", "isotope": "75As", "quadrupole_coupling_size_MHz": 201, "highest_NQR_line_MHz": 108}, "As3": {"Vzz_1e21_V_per_m2": -27.8, "asymmetry": 0.53, "Vzz_axis": "at 89° to its shortest bond (to As)", "isotope": "75As", "quadrupole_coupling_size_MHz": 209, "highest_NQR_line_MHz": 109}}}, "ground_state": {"method": "r²SCAN+rVV10", "program": "dft", "energy_above_hull_meV_per_atom": 1, "magnetic_order": "none"}, "notes_on_the_results": {"notes": ["By Löwdin's projections, As1's p orbital along the axis of Vzz holds 1.49 electrons, and the two across it 1.04 each on average; As2's p orbital along the axis of Vzz holds 1.50 electrons, and the two across it 1.03 each on average; As3's p orbital along the axis of Vzz holds 1.51 electrons, and the two across it 1.02 each on average. These counts move charge from anions to cations, so they compare only between sites with like neighbours, and to about 0.03 electron. In our tests such counts followed large changes of a gradient, but not always those of about 10%.", "The remaining notes are on the crystal's structure and ground state.", "At its size, the gap in r²SCAN+rVV10 is typically 20 to 40% too narrow, by our tests, and can be under half the real one."]}, "run_times": {"this_property": ["r²SCAN+rVV10 single point with electric field gradients (18 atoms, 80 k-points): 21 s on 16 vCPUs (AMD EPYC).", "r²SCAN+rVV10 single point (18 atoms, 80 k-points): 29 s on 16 vCPUs (AMD EPYC).", "Together these used 13 vCPU-minutes."]}}